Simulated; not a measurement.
{"formula": "C13H19N3O2", "space_group": "P2_1", "property": "electric field gradients and quadrupole couplings", "method": {"name": "r²SCAN+rVV10", "program": "dft", "known_error": "In our tests on 74 crystals, 83 quadrupole couplings of various elements lay typically 10% from the measured ones, and within 25% four times in five, though small ones can be far off."}, "notes": ["The gradients are for atoms at rest. Vzz is the tensor's principal value of largest size. A coupling is the size of eQVzz/h, for the isotope's tabulated quadrupole moment Q (Stone, IAEA, INDC(NDS)-0833, 2021). A site's number counts its element's sites in the structure's order.", "Our tests had no ²H, and no ¹⁴N in a molecule. Where water or a CH₃, NH₃ or NH₄ group turns, a measured coupling is an average, and can be far smaller.", "The remaining notes are on the crystal's structure and ground state.", "In a crystal of molecules, the gap in r²SCAN+rVV10 was typically 35 to 45% narrower than by G₀W₀ in our tests."], "caution": "Some of these results are doubtful; see the notes after them.", "values": {"sites": {"C1": {"Vzz_1e21_V_per_m2": 3.82, "asymmetry": 0.15}, "C2": {"Vzz_1e21_V_per_m2": 2.78, "asymmetry": 0.64}, "C3": {"Vzz_1e21_V_per_m2": 2.59, "asymmetry": 0.63}, "C4": {"Vzz_1e21_V_per_m2": 3.1, "asymmetry": 0.21}, "C5": {"Vzz_1e21_V_per_m2": 2.05, "asymmetry": 0.27}, "C6": {"Vzz_1e21_V_per_m2": -0.51, "asymmetry": 0.92}, "C7": {"Vzz_1e21_V_per_m2": 2.51, "asymmetry": 0.2}, "C8": {"Vzz_1e21_V_per_m2": 3.73, "asymmetry": 0.21}, "C9": {"Vzz_1e21_V_per_m2": -0.67, "asymmetry": 0.76}, "C10": {"Vzz_1e21_V_per_m2": -0.71, "asymmetry": 0.99}, "C11": {"Vzz_1e21_V_per_m2": 3.75, "asymmetry": 0.97}, "C12": {"Vzz_1e21_V_per_m2": 0.51, "asymmetry": 0.62}, "C13": {"Vzz_1e21_V_per_m2": 0.53, "asymmetry": 0.54}, "H1": {"Vzz_1e21_V_per_m2": 2.76, "asymmetry": 0.06, "isotope": "2H", "quadrupole_coupling_size_MHz": 0.19, "highest_NQR_line_MHz": 0.146}, "H2": {"Vzz_1e21_V_per_m2": 2.66, "asymmetry": 0.07, "isotope": "2H", "quadrupole_coupling_size_MHz": 0.184, "highest_NQR_line_MHz": 0.141}, "H3": {"Vzz_1e21_V_per_m2": 2.77, "asymmetry": 0.04, "isotope": "2H", "quadrupole_coupling_size_MHz": 0.191, "highest_NQR_line_MHz": 0.145}, "H4": {"Vzz_1e21_V_per_m2": 2.67, "asymmetry": 0.02, "isotope": "2H", "quadrupole_coupling_size_MHz": 0.184, "highest_NQR_line_MHz": 0.139}, "H5": {"Vzz_1e21_V_per_m2": 2.67, "asymmetry": 0.04, "isotope": "2H", "quadrupole_coupling_size_MHz": 0.184, "highest_NQR_line_MHz": 0.14}, "H6": {"Vzz_1e21_V_per_m2": 2.91, "asymmetry": 0.07, "isotope": "2H", "quadrupole_coupling_size_MHz": 0.201, "highest_NQR_line_MHz": 0.154}, "H7": {"Vzz_1e21_V_per_m2": 2.52, "asymmetry": 0.04, "isotope": "2H", "quadrupole_coupling_size_MHz": 0.174, "highest_NQR_line_MHz": 0.133}, "H8": {"Vzz_1e21_V_per_m2": 2.79, "asymmetry": 0.07, "isotope": "2H", "quadrupole_coupling_size_MHz": 0.192, "highest_NQR_line_MHz": 0.148}, "H9": {"Vzz_1e21_V_per_m2": 2.73, "asymmetry": 0.01, "isotope": "2H", "quadrupole_coupling_size_MHz": 0.188, "highest_NQR_line_MHz": 0.142}, "H10": {"Vzz_1e21_V_per_m2": 2.7, "asymmetry": 0.03, "isotope": "2H", "quadrupole_coupling_size_MHz": 0.187, "highest_NQR_line_MHz": 0.142}, "H11": {"Vzz_1e21_V_per_m2": 2.69, "asymmetry": 0.01, "isotope": "2H", "quadrupole_coupling_size_MHz": 0.186, "highest_NQR_line_MHz": 0.14}, "H12": {"Vzz_1e21_V_per_m2": 2.8, "asymmetry": 0.02, "isotope": "2H", "quadrupole_coupling_size_MHz": 0.194, "highest_NQR_line_MHz": 0.146}, "H13": {"Vzz_1e21_V_per_m2": 2.78, "asymmetry": 0.02, "isotope": "2H", "quadrupole_coupling_size_MHz": 0.192, "highest_NQR_line_MHz": 0.145}, "H14": {"Vzz_1e21_V_per_m2": 2.82, "asymmetry": 0.03, "isotope": "2H", "quadrupole_coupling_size_MHz": 0.195, "highest_NQR_line_MHz": 0.148}, "H15": {"Vzz_1e21_V_per_m2": 2.75, "asymmetry": 0.03, "isotope": "2H", "quadrupole_coupling_size_MHz": 0.19, "highest_NQR_line_MHz": 0.144}, "H16": {"Vzz_1e21_V_per_m2": 2.76, "asymmetry": 0.02, "isotope": "2H", "quadrupole_coupling_size_MHz": 0.191, "highest_NQR_line_MHz": 0.144}, "H17": {"Vzz_1e21_V_per_m2": 2.77, "asymmetry": 0.03, "isotope": "2H", "quadrupole_coupling_size_MHz": 0.191, "highest_NQR_line_MHz": 0.145}, "H18": {"Vzz_1e21_V_per_m2": 2.84, "asymmetry": 0.02, "isotope": "2H", "quadrupole_coupling_size_MHz": 0.197, "highest_NQR_line_MHz": 0.148}, "H19": {"Vzz_1e21_V_per_m2": 2.71, "asymmetry": 0.02, "isotope": "2H", "quadrupole_coupling_size_MHz": 0.187, "highest_NQR_line_MHz": 0.141}, "O1": {"Vzz_1e21_V_per_m2": -19.0, "asymmetry": 0.91, "isotope": "17O", "quadrupole_coupling_size_MHz": 11.8, "highest_NQR_line_MHz": 3.16}, "O2": {"Vzz_1e21_V_per_m2": -19.1, "asymmetry": 0.87, "isotope": "17O", "quadrupole_coupling_size_MHz": 11.9, "highest_NQR_line_MHz": 3.2}, "N1": {"Vzz_1e21_V_per_m2": -7.75, "asymmetry": 0.42, "Vzz_axis": "at 57° to its shortest bond (to N)", "isotope": "14N", "quadrupole_coupling_size_MHz": 3.83, "highest_NQR_line_MHz": 3.28}, "N2": {"Vzz_1e21_V_per_m2": -10.2, "asymmetry": 0.41, "Vzz_axis": "at 80° to its shortest bond (to N)", "isotope": "14N", "quadrupole_coupling_size_MHz": 5.06, "highest_NQR_line_MHz": 4.32}, "N3": {"Vzz_1e21_V_per_m2": -11.1, "asymmetry": 0.18, "Vzz_axis": "at 48° to its shortest bond (to N)", "isotope": "14N", "quadrupole_coupling_size_MHz": 5.48, "highest_NQR_line_MHz": 4.35}}}, "structure": {"cell": {"a": 6.093, "b": 11.367, "c": 9.276, "beta": 106.13}, "sites": [["C", "2a", 0.0134, 0, 0.2083], ["C", "2a", 0.0265, 0.2112, 0.1384], ["C", "2a", 0.0781, 0.0992, 0.1225], ["C", "2a", 0.1082, 0.1066, 0.62], ["C", "2a", 0.085, 0.7527, 0.746], ["C", "2a", 0.0871, 0.64, 0.3154], ["C", "2a", 0.1322, 0.6575, 0.6423], ["C", "2a", 0.1609, 0.5349, 0.7098], ["C", "2a", 0.3172, 0.6231, 0.4319], ["C", "2a", 0.3274, 0.6913, 0.5755], ["C", "2a", 0.3501, 0.437, 0.9255], ["C", "2a", 0.4415, 0.4801, 0.0855], ["C", "2a", 0.4703, 0.3276, 0.8922], ["H", "2a", 0.0706, 0.2792, 0.0693], ["H", "2a", 0.1089, 0.0114, 0.6025], ["H", "2a", 0.077, 0.5855, 0.2166], ["H", "2a", 0.0661, 0.7319, 0.2778], ["H", "2a", 0.1645, 0.9571, 0.2816], ["H", "2a", 0.1676, 0.0745, 0.0409], ["H", "2a", 0.1635, 0.4689, 0.6239], ["H", "2a", 0.2732, 0.1315, 0.6946], ["H", "2a", 0.236, 0.8058, 0.797], ["H", "2a", 0.3139, 0.7858, 0.5501], ["H", "2a", 0.3469, 0.5291, 0.4556], ["H", "2a", 0.3565, 0.5619, 0.0995], ["H", "2a", 0.3455, 0.8425, 0.0799], ["H", "2a", 0.3749, 0.996, 0.8892], ["H", "2a", 0.4071, 0.3066, 0.773], ["H", "2a", 0.411, 0.4149, 0.1642], ["H", "2a", 0.4385, 0.2532, 0.9584], ["H", "2a", 0.454, 0.6543, 0.3871], ["H", "2a", 0.4902, 0.6777, 0.6605], ["O", "2a", 0.1097, 0.4113, 0.8924], ["O", "2a", 0.3699, 0.5306, 0.8271], ["N", "2a", 0.088, 0.3298, 0.3603], ["N", "2a", 0.0876, 0.1634, 0.4762], ["N", "2a", 0.1744, 0.2731, 0.4784]], "relaxed_in": "r²SCAN+rVV10", "starting_structure": "a measured one from the Crystallography Open Database"}, "ground_state": {"method": "r²SCAN+rVV10", "program": "dft", "energy_above_hull_meV_per_atom": 222, "magnetic_order": "none"}, "notes_on_the_results": {"notes": ["By Löwdin's projections, N1's p orbital along the axis of Vzz holds 1.50 electrons, and the two across it 1.10 each on average; N2's p orbital along the axis of Vzz holds 1.60 electrons, and the two across it 1.11 each on average; N3's p orbital along the axis of Vzz holds 1.51 electrons, and the two across it 1.02 each on average. These counts move charge from anions to cations, so they compare only between sites with like neighbours, and to about 0.03 electron. In our tests such counts followed large changes of a gradient, but not always those of about 10%.", "Where the asymmetry is near 1, Vzz's sign and axis say little.", "The remaining notes are on the crystal's structure and ground state.", "Its volume ends 6% smaller than in the measured structure from which it began. The calculation leaves out thermal and zero-point expansion."]}, "run_times": {"this_property": ["r²SCAN+rVV10 single point with electric field gradients (74 atoms, 72 k-points): 58 s on 16 vCPUs (Intel Xeon).", "r²SCAN+rVV10 single point (74 atoms, 72 k-points): 54 s on 16 vCPUs (Intel Xeon).", "Together these used 30 vCPU-minutes."]}}